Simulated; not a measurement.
{"formula": "Na3NpO4(OH)2", "space_group": "Fdd2", "property": "band gap", "method": {"name": "HSE06, without phonons or spin–orbit coupling, but for the values that name the coupling", "program": "dft", "known_error": "In our three tests on gaps that end in an empty f level, HSE06 without spin–orbit coupling lay 0 to 1.1 eV above the measured optical gap."}, "notes": ["HSE06's band edges were sought on its k-mesh, at points where the ground state's bands lie at or near their edges, and where its own levels pointed to a narrower gap. So a place that symmetry doesn't fix is usually taken from those bands, and is only rough.", "The change that spin–orbit coupling makes to the gap is from HSE06 made self-consistent with it.", "Coordinates of k are in the reciprocal axes of the conventional cell."], "structure": {"cell": {"a": 5.927, "b": 20.072, "c": 10.211}, "sites": [["Na", "8a", 0, 0, 0], ["Na", "16b", 0.0042, 0.0911, 0.3422], ["Np", "8a", 0, 0, 0.6656], ["O", "16b", 0.0579, 0.3205, 0.402], ["O", "16b", 0.1054, 0.3027, 0.7851], ["O", "16b", 0.1094, 0.3022, 0.0482], ["H", "16b", 0.0065, 0.3624, 0.3651]], "relaxed_in": "r²SCAN", "starting_structure": "a measured one from the Crystallography Open Database"}, "values": {"band_gap_eV": 3.58, "gap_type": "indirect, but nearly direct", "valence_top_at": "near k = (0, 0.89, 0)", "conduction_bottom_at": "zone-boundary point k = (0, 0, 1)", "least_direct_gap_eV": 3.59, "least_direct_gap_at": "near k = (0, 0.89, 0)", "band_gap_with_spin_orbit_eV": 3.14, "least_direct_gap_with_spin_orbit_eV": 3.15}, "ground_state": {"method": "r²SCAN", "program": "dft", "energy_above_hull_meV_per_atom": 5, "band_gap_eV": 1.72, "band_gap_with_spin_orbit_eV": 1.36, "magnetic_order": "none"}, "run_times": {"this_property": ["HSE06 single point with band energies, 2 runs (24 atoms): 66 s (15 k-points, bands at 3 k-points) and 2.3 min (32 k-points, bands at 4 k-points) on 16 vCPUs (AMD EPYC).", "HSE06+SOC single point with band energies (24 atoms, 15 k-points, bands at 3 k-points): 3.6 min on 32 vCPUs (AMD EPYC).", "Together these used 2.8 vCPU-hours."]}}